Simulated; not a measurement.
{"formula": "Au2BiSb2", "space_group": "R-3m", "property": "orbital make-up of the electronic states", "method": {"name": "r²SCAN+rVV10, with Löwdin's projections of the states", "program": "our DFT code", "known_error": "In our tests on 61 crystals, our DFT code and VASP agreed within 0.05 eV on a centre and 1 point on a share nine times in ten, but another choice of orbitals often changes a share by 10 to 60% of itself, and typically moves a centre by 0.1 eV, or by 0.3 for an early metal's d and 0.7 for a metal's p."}, "notes": ["Our DFT code projects the states on free atoms' orbitals, made orthogonal by Löwdin's method, and our own script averages over energy, so counts and shares are approximate.", "A shell's centre is the mean energy of the middle 80% of its filled states, over all its element's atoms, and its marks are the means around their 10% and 90% points. Its count includes its share of the bonds, so a formally empty shell has one too.", "Energies are from the Fermi level, and states are counted down to −12 eV, or −17 for Bi 6s, Bi 6p, Sb 5s and Sb 5p. A shell may have gaps between its marks, so its centre is a mean and needn't be a level. Weight in a distant band can pull a mark far out, and the centre too.", "Densities of states are of both spins, and are converged to about 5%, except beside narrow peaks and in dips. Those at the Fermi level are averaged over about 0.1 eV, so beside a steep edge they take in its tail.", "The rest of the states lies in shells that aren't named, such as most elements' outer s, or in no orbital, as between the atoms. Most metals' empty p shells aren't projected on, so their neighbours' counts and shares take in part of that weight.", "These states are calculated without spin–orbit coupling, which would split Au 5d, Bi 6p and Sb 5p."], "values": {"filled_shells": {"Au 5d": {"electrons_per_atom": 9.6, "centre_eV": -5.02, "lower_mark_eV": -6.0, "upper_mark_eV": -3.7}, "Bi 6s": {"electrons_per_atom": 2.0, "centre_eV": -11.02, "lower_mark_eV": -12.4, "upper_mark_eV": -4.9}, "Bi 6p": {"electrons_per_atom": 3.1, "centre_eV": -3.28, "lower_mark_eV": -6.7, "upper_mark_eV": -0.6}, "Sb 5s": {"electrons_per_atom": 1.8, "centre_eV": -9.46, "lower_mark_eV": -11.4, "upper_mark_eV": -2.9}, "Sb 5p": {"electrons_per_atom": 3.4, "centre_eV": -3.36, "lower_mark_eV": -6.7, "upper_mark_eV": -0.6}}, "states_at_the_fermi_level_per_eV_per_atom": 0.45, "mean_states_per_eV_per_atom_in_ranges_from_the_fermi_level": {"−1.5 to 0 eV": 0.44, "−0.3 to 0 eV": 0.44, "0 to 0.3 eV": 0.41, "0 to 1.5 eV": 0.4}, "shares_at_the_fermi_level_percent": {"Sb 5p": 49, "Bi 6p": 27, "Au 5d": 9, "Sb 5s": 4, "Bi 6s": 1, "the rest": 10}, "states_at_the_fermi_level_per_eV_per_atom_of_its_element": {"Au 5d": 0.11, "Bi 6s": 0.016, "Bi 6p": 0.61, "Sb 5s": 0.045, "Sb 5p": 0.55}}, "structure": {"cell": {"a": 4.409, "c": 24.145}, "sites": [["Au", "6c", 0, 0, 0.2624], ["Bi", "3a", 0, 0, 0], ["Sb", "6c", 0, 0, 0.441]], "relaxed_in": "r²SCAN+rVV10", "starting_structure": "a calculated one from the Alexandria database"}, "ground_state": {"method": "r²SCAN+rVV10", "program": "our DFT code", "energy_above_hull_meV_per_atom": 60, "magnetic_order": "none"}, "notes_on_the_results": {"notes": ["Within 1.5 eV of the Fermi level the density of states, per eV and atom and averaged over about 0.1 eV, is highest (0.61) at the lower end of that range. Within 1.5 eV of the Fermi level it is lowest (0.25) at +1.40 eV."]}, "run_times": {"this_property": ["Our DFT code, r²SCAN+rVV10 single point with density of states (5 atoms, 10×10×10 k-mesh, 17×17×17 k-mesh for the density of states): 20 s on 16 vCPUs (AMD EPYC)."]}}